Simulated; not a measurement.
{"formula": "Pd2TiSn", "space_group": "Fm-3m", "property": "relaxed structure and formation energy", "method": {"name": "r²SCAN", "program": "dft", "known_error": "On alloys and other crystals with few anions or none in our tests, it missed measured formation enthalpies by 0.05 eV per atom and volumes by 1.5% on average. Its competing phases and elements may have used one too. Put on one zero, their energies agreed within 0.13 meV per atom in nine of ten, but about one magnetic run in fifty ended in another state."}, "notes": ["A learned potential took the relaxation's first steps, and DFT finished it. No distortion of lower symmetry was looked for, except any that an order of spins or orbitals brings, so the crystal may be unstable against one.", "The values with spin–orbit coupling rest on a further run, with no atom moved. All the others leave it out.", "The hull is built from a list of measured and predicted phases of these elements, in the same method. Most of those were relaxed by a learned potential and then loosely by DFT, which in a few left the potential's cell as it was.", "In our tests the cohesive energies of 22 transition metals missed by 0.4 eV per atom on average, and a compound carries its elements' errors in proportion.", "The states at the Fermi level are averaged over about 0.1 eV.", "Our list of phases has no other structure of this formula, so none was compared.", "The relaxed crystal is itself among the listed phases, one from the Materials Project.", "r²SCAN puts grey tin, the reference for Sn, about 0.1 eV per atom too far below white tin, the metal (against the real difference in Mehl et al., arXiv:2010.07168). So a metal's formation energy can be about 0.1 eV too high for each Sn atom, as our fit to measured intermetallics also finds, with a wide scatter. That changes its energy above the hull only where elemental Sn is a competing phase."], "caution": "Some of these results are doubtful; see the notes after them.", "structure": {"cell": {"a": 6.418}, "sites": [["Pd", "8c", 0.25, 0.25, 0.25], ["Ti", "4a", 0, 0, 0], ["Sn", "4b", 0.5, 0.5, 0.5]], "relaxed_in": "r²SCAN", "before_relaxation": {"source": "a calculated one from the Materials Cloud three-dimensional crystals database, as copied in the data set Massive Atomic Diversity", "space_group": "Fm-3m", "cell": {"a": 6.374}, "sites": [["Pd", "8c", 0.25, 0.25, 0.25], ["Ti", "4a", 0, 0, 0], ["Sn", "4b", 0.5, 0.5, 0.5]]}}, "values": {"formation_energy_eV_per_atom": -0.607, "energy_above_hull_meV_per_atom": 25, "cohesive_energy_eV_per_atom": 4.64, "band_gap_eV": 0.0, "states_at_fermi_level_per_eV_per_atom": 0.57, "unenhanced_sommerfeld_coefficient_mJ_per_K2_per_mol_of_atoms": 1.35, "density_g_per_cm3": 9.53, "volume_Å3_per_atom": 16.52, "magnetic_order": "none", "formation_energy_with_spin_orbit_eV_per_atom": -0.603, "band_gap_with_spin_orbit_eV": 0.0, "states_at_fermi_level_with_spin_orbit_per_eV_per_atom": 0.57, "dimensions_of_bonding": 3, "is_polar": false, "nearest_neighbours_Å": {"Pd–Sn": 2.78, "Pd–Ti": 2.78}, "neighbours": {"Pd": "4 Ti at 2.78 Å, 4 Sn at 2.78 Å and 6 Pd at 3.21 Å", "Ti": "8 Pd at 2.78 Å and 6 Sn at 3.21 Å", "Sn": "8 Pd at 2.78 Å and 6 Ti at 3.21 Å"}, "lowest_mixture_of_other_formulas": [{"formula": "TiPd3Sn", "space_group": "Cmcm", "share_of_atoms": 0.625, "formation_energy_eV_per_atom": -0.63, "structure_is_from": "Alexandria"}, {"formula": "TiPdSn", "space_group": "F-43m", "share_of_atoms": 0.375, "formation_energy_eV_per_atom": -0.635, "structure_is_from": "the Materials Project"}], "energy_above_that_mixture_meV_per_atom": 25}, "notes_on_the_results": {"notes": ["In a separate calculation of its elastic constants at 0 K, a strain lowered the structure's energy, so it came out mechanically unstable. These values are for it undistorted.", "The formation energy is relative to fcc Pd (ferromagnetic in r²SCAN, unlike the real metal; the moments lower it by about 10 meV per atom), ω-Ti (lower in r²SCAN than its usual form) and grey Sn.", "No lower state came from starting with parallel or opposed spins."]}, "run_times": {"relaxation_and_ground_state": ["r²SCAN single point, 7 runs: from 5 s (4 atoms, 8×8×8 k-mesh, spin-polarised, light settings) to 16 s (8 atoms, 256 k-points, spin-polarised, light settings) on 4 vCPUs, summing to 61 s.", "r²SCAN relaxation, 2 runs (4 atoms): 10 s (8×8×8 k-mesh, 5 steps) and 14 s (15×15×15 k-mesh, 2 steps) on 4 vCPUs (AMD EPYC).", "r²SCAN single point with band energies (4 atoms, 9×9×9 k-mesh, bands at 132 k-points): 10 s on 4 vCPUs (Intel Xeon).", "r²SCAN single point with density of states (4 atoms, 13×13×13 k-mesh): 8 s on 4 vCPUs (Intel Xeon).", "r²SCAN+SOC single point with density of states (4 atoms, 13×13×13 k-mesh): 8 s on 16 vCPUs (AMD EPYC).", "Together these used 9.0 vCPU-minutes."]}}